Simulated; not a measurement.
{"formula": "NiCr2O4", "space_group": "Ima2", "property": "Bader charges", "method": {"name": "r²SCAN+U (U = 2.4 eV on Ni and 1 eV on Cr), with Bader's analysis of the density", "program": "our DFT code", "known_error": "In our tests on over 100 crystals, our DFT code's and VASP's mean charges of an element differed by 0.01 e in the median, and by about 0.3 e at most, in perchlorates, where our DFT code's match a calculation with all the electrons."}, "notes": ["A Bader charge is not an oxidation state: in a salt it's usually smaller, and in an alloy it also counts how the atoms share the space.", "Our own script averages the atoms' charges, and gives any maximum of the density on a bond between two like atoms of a non-metal or metalloid to those atoms.", "The remaining notes are on the crystal's structure and ground state.", "In our tests on oxides, the gap in r²SCAN with a U missed measured ones by 0.5 eV on average, and was about as often too wide as too narrow.", "r²SCAN+U can choose the wrong magnetic order, or give one to a crystal that really has none."], "caution": "The crystal's structure or ground state is in some doubt; see the notes after the results.", "structure": {"cell": {"a": 6.063, "b": 8.172, "c": 5.83}, "sites": [["Ni", "4b", 0.25, 0.1336, 0], ["Cr", "4a", 0, 0, 0.4994], ["Cr", "4b", 0.25, 0.7484, 0.2444], ["O", "4b", 0.25, 0.5045, 0.224], ["O", "4b", 0.25, 0.5085, 0.7734], ["O", "8c", 0.0291, 0.7428, 0.9958]], "relaxed_in": "r²SCAN+U (U = 2.4 eV on Ni and 1 eV on Cr)", "starting_structure": "a measured one from the Crystallography Open Database"}, "values": {"mean_charges_e": {"Ni": 1.33, "Cr": 1.85, "O": -1.26}, "mean_basin_volumes_Å3": {"Ni": 10.9, "Cr": 7.6, "O": 11.5}}, "ground_state": {"method": "r²SCAN+U", "program": "our DFT code", "energy_above_hull_meV_per_atom": 22, "magnetic_order": "antiferromagnetic", "kind_of_order_is_decided_in_this_method": false}, "notes_on_the_results": {"notes": ["The remaining notes are on the crystal's structure and ground state.", "The crystal's structure is within 0.1 Å of space group Imma.", "The crystal's relaxation began in space group Fd-3m with 14 atoms in the primitive cell, and didn't keep that symmetry.", "The magnetic order is undecided, since the lowest states are too close to rank with confidence.", "In rougher runs, whose k-points may differ, another magnetic order has nearly the lowest one's energy, and a gap in r²SCAN+U that is about 0.5 eV narrower."]}, "run_times": {"this_property": ["Our DFT code, r²SCAN+U single point with Bader charges (28 atoms, 144 k-points, spin-polarised): 97 s on 16 vCPUs (AMD EPYC)."]}}